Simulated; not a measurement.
{"formula": "CaC", "space_group": "C2/m", "property": "plasma frequency and Fermi velocity", "method": {"name": "r²SCAN+rVV10", "program": "The DFT code and BoltzTraP2 26.3.1", "known_error": "In our tests on 28 metals, its plasma frequencies missed the measured ones by 13% in the median and were mostly too high, most of all in the magnets Fe and FeSn, at 1.7 and 2.6 times the measured."}, "notes": ["BoltzTraP2 interpolated the bands from 614 irreducible k-points. The sums over the Fermi surface are at 300 K, without spin–orbit coupling. The plasma frequency is Drude's, unscreened. All electrons are taken to have one mean free path λ, which isn't calculated. Correlations that make electrons heavier are left out."], "values": {"plasma_frequency_eV": 3.26, "rms_fermi_velocity_1e5_m_per_s": 4.29, "resistivity_times_mean_free_path_1e-16_ohm_m2": 21.0, "lowest_plasma_frequency_eV": 1.59, "highest_plasma_frequency_eV": 4.22, "resistivity_times_mean_free_path_along_best_axis_1e-16_ohm_m2": 13.2, "resistivity_times_mean_free_path_along_worst_axis_1e-16_ohm_m2": 67.6}, "structure": {"cell": {"a": 7.187, "b": 3.73, "c": 7.389, "beta": 116.11}, "sites": [["Ca", "4i", 0.2346, 0, 0.2341], ["C", "4i", 0.4534, 0, 0.0564]], "relaxed_in": "r²SCAN+rVV10", "starting_structure": "a calculated one from the Open Quantum Materials Database"}, "ground_state": {"method": "r²SCAN+rVV10", "program": "dft", "energy_above_hull_meV_per_atom": 130, "magnetic_order": "none"}, "notes_on_the_results": {"notes": ["The plasma frequency is 4.22 eV along a, 3.38 along b and 1.59 normal to the ab plane, with a root mean square of 3.26. On their own k-mesh, these sums have 0.49 states per eV and atom at the Fermi level.", "The resistivity times λ is 13.2 × 10⁻¹⁶ Ω m² along a, 19.0 along b and 67.6 normal to the ab plane, with a harmonic mean of 21.0."]}, "run_times": {"this_property": ["r²SCAN+rVV10 single point with band energies (4 atoms, 540 k-points, bands at 242 k-points): 12 s on 4 vCPUs (AMD EPYC).", "r²SCAN+rVV10 single point with band energies, 2 runs (4 atoms, 540 k-points): 7 s (bands at 614 k-points) and 7 s (bands at 320 k-points) on 16 vCPUs (AMD EPYC).", "BoltzTraP2, band interpolation and Boltzmann transport, 2 runs (4 atoms, 2 bands): 4 s (242 irreducible k-points) and 5 s (614 irreducible k-points) on 4 vCPUs (AMD EPYC).", "Together these used 5.1 vCPU-minutes."]}}